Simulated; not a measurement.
{"formula": "CaLa8Y2", "space_group": "C2/m", "property": "Bader charges", "method": {"name": "r²SCAN, with Bader's analysis of the density", "program": "our DFT code", "known_error": "In our tests on over 100 crystals, our DFT code's and VASP's mean charges of an element differed by 0.01 e in the median, and by about 0.3 e at most, in perchlorates, where our DFT code's match a calculation with all the electrons."}, "notes": ["Sites are numbered by element in the order of the structure's list, and are given only where an element's atoms differ by 0.05 e or more.", "A Bader charge is not an oxidation state: in a salt it's usually smaller, and in an alloy it also counts how the atoms share the space.", "Our own script averages the atoms' charges, and gives any maximum of the density on a bond between two like atoms of a non-metal or metalloid to those atoms.", "The remaining notes are on the crystal's structure and ground state.", "r²SCAN can give a metal moments that are too large, or that the real one lacks, and can choose the wrong order."], "caution": "Some of these results are doubtful; see the notes after them.", "structure": {"cell": {"a": 19.078, "b": 5.356, "c": 8.406, "beta": 105.09}, "sites": [["Ca", "2a", 0, 0, 0], ["La", "4i", 0.0918, 0, 0.4575], ["La", "4i", 0.1858, 0, 0.9016], ["La", "4i", 0.3608, 0, 0.8069], ["La", "4i", 0.4532, 0, 0.2843], ["Y", "4i", 0.2725, 0, 0.3669]], "relaxed_in": "r²SCAN", "starting_structure": "a calculated one from the Alexandria database"}, "values": {"mean_charges_e": null}, "ground_state": {"method": "r²SCAN", "program": "our DFT code", "energy_above_hull_meV_per_atom": 37, "magnetic_order": "antiferromagnetic"}, "notes_on_the_results": {"notes": ["A run for this analysis departs from the ground state's: a moment differs by 0.50 μB. So one of the two isn't converged, or they are in different states. For that reason its figures, which follow, don't count as the crystal's values.", "Bader charges, in e, as each element's mean: Ca +1.03, La −0.18 and Y +0.19.", "Where an element's atoms differ, their charges by site are: La1 −0.14, La2 −0.11, La3 −0.23 and La4 −0.23.", "The atoms' regions have mean volumes, in Å³, of: Ca 19.8, La 41.2 and Y 32.8.", "The remaining notes are on the crystal's structure and ground state.", "Against the structure on which the magnetic orders were first compared, the lowest one's relaxation strains the crystal by up to 1.2% and shifts atoms by up to 0.11 Å."]}, "run_times": {"this_property": ["Our DFT code, r²SCAN single point with Bader charges, 2 runs (22 atoms, 120 k-points, spin-polarised): 7.4 to 12 min each on 16 vCPUs (AMD EPYC)."]}}